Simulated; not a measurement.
{"formula": "LiCe2AgO2Te2", "space_group": "P-4m2", "property": "effective masses", "method": {"name": "r²SCAN without spin–orbit coupling or phonons, as the bare bands' conductivity masses, averaged over each edge's carriers at 300 K", "program": "The DFT code and BoltzTraP2 26.3.1", "known_error": "We have no test on magnets or on bands as narrow as its holes', whose masses depend strongly on the functional, and whose real carriers often hop as small polarons."}, "notes": ["A carrier's mass is the harmonic mean over directions.", "The distance to the next band is the least at one k-point, among the states within 0.1 eV of the edge.", "A density-of-states mass is that of one band with both spins which would hold as many carriers.", "Spin–orbit coupling on its heavy atoms can change the masses markedly.", "The moments are held in their order, which a real crystal may have lost at 300 K. Another order, even of nearly the same energy, can halve or double a heavy mass.", "Values are capped at 50 mₑ. A heavier mass is only rough, and the interpolation's noise can make it far too light.", "The calculated cell is nearly 4 copies of a smaller one. That folds the bands, so the next band can be the same one, brought from another wavevector.", "The remaining notes are on the crystal's structure and ground state.", "r²SCAN leaves the 4f electron of trivalent Ce at the Fermi level, which can make an insulator a metal. A partly filled 4f shell has several states in r²SCAN, and a calculation can end in one that is up to 0.1 eV per atom above the lowest.", "Beside the open 4f shell of trivalent Ce, Eu or Yb, the gap in r²SCAN usually opens at the 4f levels, and was 4 to 8 times too narrow in our tests on five oxides.", "r²SCAN can choose the wrong magnetic order, or give one to a crystal that really has none."], "caution": "Some of these results are doubtful; see the notes after them.", "values": {"electron_mass_mₑ": 2.8, "electron_masses_by_direction_mₑ": {"in the ab plane": 1.9, "along c": "over 50"}, "electron_density_of_states_mass_mₑ": 1.8, "effective_density_of_conduction_states_at_300_K_per_cm3": 6e+19, "distance_to_the_next_conduction_band_of_its_spin_eV": 0.04, "distance_to_the_conduction_bottom_of_the_other_spin_eV": 0.6, "hole_mass_mₑ": "over 50", "hole_masses_by_direction_mₑ": {"in the ab plane": "over 50", "along c": "over 50"}, "hole_density_of_states_mass_mₑ": 18, "effective_density_of_valence_states_at_300_K_per_cm3": 2e+21, "distance_to_the_next_valence_band_of_its_spin_eV": 0.0, "distance_to_the_valence_top_of_the_other_spin_eV": 0.92}, "structure": {"cell": {"a": 4.201, "c": 9.769}, "sites": [["Li", "1a", 0, 0, 0], ["Ag", "1b", 0.5, 0.5, 0], ["Ce", "2g", 0, 0.5, 0.3838], ["O", "1c", 0.5, 0.5, 0.5], ["O", "1d", 0, 0, 0.5], ["Te", "2g", 0, 0.5, 0.8076]], "relaxed_in": "r²SCAN", "starting_structure": "a calculated one from the Open Quantum Materials Database"}, "ground_state": {"method": "r²SCAN", "program": "dft", "energy_above_hull_meV_per_atom": 4, "magnetic_order": "ferromagnetic", "kind_of_order_is_decided_in_this_method": false}, "notes_on_the_results": {"notes": ["Electrons: 1.87 mₑ in the ab plane and 88 along c, with a harmonic mean of 2.78. Their density-of-states mass, that of one band with both spins which would hold as many carriers as all their valleys do, is 1.79 mₑ. At the edge's own wavevector, the next band of its spin lies 0.11 eV higher. Among the states within 0.1 eV of the edge, that vertical distance falls to about 0.04 eV. The other spin's edge lies about 0.60 eV higher.", "Holes: 130 mₑ in the ab plane and 120 along c, with a harmonic mean of 120. Their density-of-states mass, that of one band with both spins which would hold as many carriers as all their valleys do, is 18.3 mₑ. Two bands of one spin meet at the edge, to within 5 meV. The other spin's edge lies about 0.92 eV lower.", "The gap of these bands, 0.65 eV, is well under HSE06's, 2.55, so their edges may be other states than the real ones, or have other shapes.", "The conduction band may be cerium's 4f, which r²SCAN misplaces.", "The remaining notes are on the crystal's structure and ground state.", "The magnetic order is undecided, since no other order was obtained on this structure.", "A distortion to a lower symmetry shifts atoms by up to 0.01 Å, which is averaged out in the structure that is given."]}, "run_times": {"this_property": ["r²SCAN single point with band energies, 4 runs (32 atoms, 64 k-points, spin-polarised): from 12 min (bands at 18 k-points) to 46 min (bands at 320 k-points) on 16 vCPUs, summing to 1.7 h.", "BoltzTraP2, band interpolation and Boltzmann transport (32 atoms, 29 bands, 54 irreducible k-points): 6 s on 4 vCPUs (Intel Xeon).", "Together these used 28 vCPU-hours."]}}